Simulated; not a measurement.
{"formula": "MnScInTe3", "space_group": "Pnma", "property": "a calculation that gave no result", "of": {"calculation": "magnetocrystalline anisotropy", "settings": {"functional": "r2SCAN", "self-consistent": false}}, "method": {"name": "magnetocrystalline anisotropy, for the crystal as relaxed in r²SCAN+rVV10", "program": "dft"}, "notes": ["The remaining notes are on the crystal's structure and ground state.", "Without a U, the gap in r²SCAN+rVV10 of a compound with moments on an open d shell can be several times too narrow.", "r²SCAN+rVV10 can choose the wrong magnetic order, or give one to a crystal that really has none."], "structure": {"cell": {"a": 14.909, "b": 4.231, "c": 11.41}, "sites": [["Mn", "4c", 0.022, 0.25, 0.094], ["Sc", "4c", 0.4761, 0.25, 0.8461], ["In", "4c", 0.2613, 0.25, 0.5452], ["Te", "4c", 0.0915, 0.25, 0.8748], ["Te", "4c", 0.1469, 0.25, 0.2648], ["Te", "4c", 0.3997, 0.25, 0.0764]], "relaxed_in": "r²SCAN+rVV10", "starting_structure": "a calculated one from the Open Quantum Materials Database"}, "ground_state": {"method": "r²SCAN+rVV10", "program": "dft", "energy_above_hull_meV_per_atom": 39, "magnetic_order": "antiferromagnetic"}, "notes_on_the_results": {"notes": ["The anisotropy is not settled, since the spins' response to spin–orbit coupling comes out unstable. An unstable response may be the method's fault, or the calculated collinear order may be no minimum."]}, "run_times": {"this_calculation": ["r²SCAN single point with force-theorem magnetic anisotropy, stopped by an error, 3 runs (24 atoms, 24 k-points, spin-polarised): 6.6 to 9.9 min each on 16 vCPUs (Intel Xeon), summing to 24 min."]}}